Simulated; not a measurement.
{"formula": "Ag12In3Sn", "space_group": "P4/mmm", "property": "plasma frequency and Fermi velocity", "method": {"name": "r²SCAN", "program": "The DFT code and BoltzTraP2 26.3.1", "known_error": "In our tests on 28 metals, its plasma frequencies missed the measured ones by 13% in the median and were mostly too high, most of all in the magnets Fe and FeSn, at 1.7 and 2.6 times the measured."}, "notes": ["BoltzTraP2 interpolated the bands from 3168 irreducible k-points. The sums over the Fermi surface are at 300 K, without spin–orbit coupling. The plasma frequency is Drude's, unscreened. All electrons are taken to have one mean free path λ, which isn't calculated. Correlations that make electrons heavier are left out.", "The remaining notes are on the crystal's structure and ground state.", "r²SCAN puts grey tin, the reference for Sn, about 0.1 eV per atom too far below white tin, the metal (against the real difference in Mehl et al., arXiv:2010.07168). So a metal's formation energy can be about 0.1 eV too high for each Sn atom, as our fit to measured intermetallics also finds, with a wide scatter. That changes its energy above the hull only where elemental Sn is a competing phase."], "structure": {"cell": {"a": 4.182, "c": 16.893}, "sites": [["Ag", "1a", 0, 0, 0], ["Ag", "1b", 0, 0, 0.5], ["Ag", "2g", 0, 0, 0.2491], ["Ag", "4i", 0, 0.5, 0.1244], ["Ag", "4i", 0, 0.5, 0.3733], ["In", "1c", 0.5, 0.5, 0], ["In", "2h", 0.5, 0.5, 0.249], ["Sn", "1d", 0.5, 0.5, 0.5]], "relaxed_in": "r²SCAN", "starting_structure": "a calculated one from the Alexandria database"}, "values": {"plasma_frequency_eV": 7.46, "rms_fermi_velocity_1e5_m_per_s": 11.8, "resistivity_times_mean_free_path_1e-16_ohm_m2": 10.8, "lowest_plasma_frequency_eV": 7.24, "highest_plasma_frequency_eV": 7.57, "resistivity_times_mean_free_path_along_best_axis_1e-16_ohm_m2": 10.3, "resistivity_times_mean_free_path_along_worst_axis_1e-16_ohm_m2": 11.9}, "ground_state": {"method": "r²SCAN", "program": "dft", "energy_above_hull_meV_per_atom": 23, "magnetic_order": "none"}, "notes_on_the_results": {"notes": ["The plasma frequency is 7.57 eV in the ab plane and 7.24 along c, with a root mean square of 7.46. On their own k-mesh, these sums have 0.28 states per eV and atom at the Fermi level.", "The resistivity times λ is 10.3 × 10⁻¹⁶ Ω m² in the ab plane and 11.9 along c, with a harmonic mean of 10.8."]}, "run_times": {"this_property": ["r²SCAN single point with band energies, 18 runs (16 atoms, 196 k-points): from 10 s (bands at 84 k-points) to 73 s (bands at 320 k-points) on 16 vCPUs, summing to 14 min.", "BoltzTraP2, band interpolation and Boltzmann transport, 5 runs (16 atoms, 11 bands): from 15 s (40 irreducible k-points) to 27 s (1,200 irreducible k-points) on 4 vCPUs (AMD EPYC), summing to 1.8 min.", "BoltzTraP2, band interpolation and Boltzmann transport (16 atoms, 11 bands, 3,168 irreducible k-points): 64 s on 32 vCPUs (AMD EPYC).", "Together these used 4.4 vCPU-hours."]}}